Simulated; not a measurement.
{"formula": "Ba2FeScO6", "space_group": "Fm-3m", "property": "dielectric response", "method": {"name": "r²SCAN+U (U = 2.5 eV on Fe) finite displacements for the vibrations and the Born charges, by forces and Berry phases, and HSE06 perturbation theory for the electronic permittivity, at 0 K, in its magnetic order and averaged over that order's domains", "program": "dft", "known_error": "In our tests of this method on magnetic insulators in which HSE06 gave a value, most of them with a U, the electronic permittivity was typically 5% from the measured one (12 crystals, whose mean errors reached 10%), and the static one typically 7% (15, many measured at room temperature, whose mean errors reached 21%)."}, "notes": ["Perturbation theory here doesn't take r²SCAN with spin, so the electronic permittivity is HSE06's, on the same structure.", "The indices and the reflectance, at normal incidence, hold well below the gap and above the vibrations, and the polarisability is by Clausius and Mossotti's relation.", "Tensors have x along a and y in the plane of a and b, and a Born tensor is that of the atom at its site's listed position, with a row for each direction of the field.", "The listed frequencies are harmonic, at Γ and transverse, with each degenerate set given once. Stability away from Γ wasn't calculated.", "The remaining notes are on the crystal's structure and ground state.", "In our tests on oxides, the gap in r²SCAN with a U missed measured ones by 0.5 eV on average, and was about as often too wide as too narrow.", "r²SCAN+U can choose the wrong magnetic order, or give one to a crystal that really has none."], "caution": "Some of these results are doubtful; see the notes after them.", "values": {"static_permittivity": 43.8, "electronic_permittivity": 6.32, "ionic_permittivity": 37.5, "refractive_index": 2.51, "principal_refractive_indices": [2.514, 2.514, 2.514], "birefringence": 0.0, "reflectance_below_the_gap": 0.186, "electronic_polarisability_Å3_per_formula_unit": 19.6, "static_permittivity_tensor": [[43.8, 0, 0], [0, 43.8, 0], [0, 0, 43.8]], "electronic_permittivity_tensor": [[6.32, 0, 0], [0, 6.32, 0], [0, 0, 6.32]], "born_charges_e": [{"site": "Ba", "mean": 2.71}, {"site": "Fe", "mean": 4.93}, {"site": "Sc", "mean": 6.44}, {"site": "O", "mean": -2.8, "tensor": [[-5.08, 0, 0], [0, -1.66, 0], [0, 0, -1.66]]}], "infrared_active_frequencies_cm-1": [173, 211, 402, 472], "permittivity_that_each_adds": [4.15, 30.4, 1.36, 1.64], "other_optical_frequencies_cm-1": [133, 183, 301, 391, 408, 670], "highest_polar_longitudinal_frequency_cm-1": 658}, "structure": {"cell": {"a": 8.01}, "sites": [["Ba", "8c", 0.25, 0.25, 0.25], ["Fe", "4a", 0, 0, 0], ["Sc", "4b", 0.5, 0.5, 0.5], ["O", "24e", 0.2361, 0, 0]], "relaxed_in": "r²SCAN+U (U = 2.5 eV on Fe)", "starting_structure": "a calculated one from the Alexandria database"}, "ground_state": {"method": "r²SCAN+U", "program": "dft", "energy_above_hull_meV_per_atom": 10, "magnetic_order": "antiferromagnetic"}, "notes_on_the_results": {"notes": ["Of the 37.5 that the ions add to the mean permittivity, 30.4 comes from the vibration at 211 cm⁻¹ (kinetic energy 66% Sc and 33% O) and 4.15 from that at 173 cm⁻¹ (42% Ba, 30% O and 18% Fe). The polar vibrations' mean frequency, weighted by what each adds and taken over inverse squares, is 212 cm⁻¹.", "The lowest optical vibration's kinetic energy is 100% Ba, and the highest one's 100% O.", "Where the gap without exact exchange is narrow or closed, as it is here, HSE06's electronic permittivity can be far off.", "Whether it has a gap depends on its magnetic state, since it is a metal in at least one other that was tried.", "The structure's symmetry forbids piezoelectricity.", "For comparison, the crystal was relaxed again and calculated wholly in PBEsol, with a U of 3.5 eV on Fe. Its volume there is 2.3% smaller. Its gap on the k-mesh is then 1.12 eV. That gives a mean electronic permittivity of 8.17 and a static one of 43.2, with the lowest vibration at 130 cm⁻¹. That relaxation, and any run in PBEsol with phonons or Berry phases, count in this record's times, but not in its values.", "The remaining notes are on the crystal's structure and ground state.", "In rougher runs, whose k-points may differ, another magnetic order lies only 0.3 meV per Fe above the one that is given, and has a gap in r²SCAN+U that is about 0.5 eV narrower."]}, "run_times": {"this_property": ["r²SCAN+U finite-difference Γ-point phonons with their ground state (20 atoms, 108 k-points, spin-polarised): 3.5 min on 16 vCPUs (AMD EPYC).", "r²SCAN+U single point with Berry-phase polarisation, 9 runs (20 atoms, 7×7×7 k-mesh, spin-polarised): 15 to 77 s each on 16 vCPUs (AMD EPYC), summing to 7.6 min.", "HSE06 single point (20 atoms, 32 k-points, spin-polarised): 33 s on 16 vCPUs (AMD EPYC).", "HSE06 DFPT permittivity and Born charges with their ground state (20 atoms, 32 k-points, further k-points of its own for the field's response, spin-polarised): 5.9 min on 32 vCPUs (AMD EPYC).", "PBEsol+U single point, 2 runs (20 atoms, spin-polarised): 9 s (32 k-points) and 28 s (196 k-points) on 4 vCPUs (AMD EPYC).", "PBEsol+U relaxation (20 atoms, 108 k-points, spin-polarised, 5 steps): 13 s on 16 vCPUs (AMD EPYC).", "PBEsol+U single point with band energies, 3 runs (20 atoms, 196 k-points, spin-polarised): from 15 s (bands at 20 k-points) to 17 s (bands at 47 k-points) on 16 vCPUs (AMD EPYC), summing to 47 s.", "PBEsol+U DFPT Γ-point phonons, permittivity and Born charges with their ground state (20 atoms, 108 k-points, further k-points of its own for the field's response, spin-polarised): 3.7 min on 16 vCPUs (AMD EPYC).", "Together these used 7.5 vCPU-hours."]}}